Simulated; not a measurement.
{"formula": "CdAlAsSe", "space_group": "R3m", "property": "pair of antisites", "of": {"defect": "Al and Cd on each other's sites", "charge": 0}, "method": {"name": "r²SCAN+rVV10 supercell, relaxed in a fixed cell", "program": "dft", "known_error": "It wasn't checked against measurement; in our tests larger cells changed it by up to 0.52 eV, and may change it by more where the two atoms aren't neighbours or leave their sites."}, "notes": ["Two nearby atoms of unlike elements, from among Al, As and Cd, were exchanged in a supercell of 64 atoms that repeats every 11.7 Å, and all atoms were relaxed in the fixed cell.", "Only the neutral defect was calculated, though in a crystal with a gap a charged one may cost less.", "The remaining notes are on the crystal's structure and ground state.", "The gap in r²SCAN+rVV10 is typically 20 to 30% too narrow, by our tests."], "structure": {"cell": {"a": 4.104, "c": 20.663}, "sites": [["Cd", "3a", 0, 0, 0], ["Al", "3a", 0, 0, 0.4935], ["As", "3a", 0, 0, 0.1254], ["Se", "3a", 0, 0, 0.6105]], "relaxed_in": "r²SCAN+rVV10", "starting_structure": "a calculated one, made by putting other elements into a structure from the Materials Project or the Crystallography Open Database and relaxing it with the learned potential PET-OMat"}, "values": {"energy_to_exchange_two_nearby_atoms_eV": 0.31}, "ground_state": {"method": "r²SCAN+rVV10", "program": "dft", "energy_above_hull_meV_per_atom": 11, "magnetic_order": "none"}, "notes_on_the_results": {"notes": ["The cheapest pair that stays exchanged is Al–Cd (4.29 Å), whose exchange takes 0.31 eV.", "The mean distance to the atoms that were nearest to each site goes from 2.46 to 2.63 Å with Cd on Al's site (3 As and 1 Se) and from 2.63 to 2.43 Å with Al on Cd's site (1 As and 3 Se).", "The crystal's gap in r²SCAN+rVV10 is 1.62 eV, and the swap leaves no level deep in it, and no free electrons or holes.", "A learned potential (PET-OMat) gave DFT its first guesses, and found no other low minimum by pushing the atoms around this pair, leaving aside any in which it goes back. Also relaxed: Al–Cd (4.07 Å), 0.08 eV higher; As–Cd (4.91 Å) from a pushed guess, 6.48 eV higher; As–Cd (4.85 Å) from its first guess, 6.49 eV higher; As–Cd (4.85 Å) from a pushed guess, 6.55 eV higher; As–Cd (4.91 Å) from its first guess, 6.61 eV higher. As–Cd (2.59 Å) doesn't count, since on relaxing one of the two atoms goes back to its own site. A further pair was relaxed only with that potential, which puts Al–As (2.48 Å) higher, though it can misrank them."]}, "run_times": {"this_property": ["The learned potential PET-OMat, relaxations of a supercell with an antisite pair, 2 runs (64 atoms): 56 s (4 defect positions) and 74 s (2 defect positions) on 16 vCPUs (AMD EPYC).", "r²SCAN+rVV10 relaxation in a fixed cell, 9 runs (64 atoms, 4 k-points): from 26 s (4 steps) to 99 s (15 steps) on 16 vCPUs (AMD EPYC), summing to 7.1 min.", "r²SCAN+rVV10 single point, 19 runs (64 atoms): from 21 s (4 k-points, spin-polarised) to 1.9 min (3×3×3 k-mesh) on 16 vCPUs (AMD EPYC), summing to 16 min.", "r²SCAN+rVV10 single point, 2 runs (4 atoms): 3 s (64 k-points) and 5 s (432 k-points) on 4 vCPUs (AMD EPYC 9R45).", "Together these used 6.7 vCPU-hours.", "Its runs, timed or not, include those on the perfect crystal."]}}